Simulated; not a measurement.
{"formula": "Tl2AgNbSe4", "space_group": "Fddd", "property": "Bader charges", "method": {"name": "r²SCAN+rVV10, with Bader's analysis of the density", "program": "our DFT code", "known_error": "In our tests on over 100 crystals, our DFT code's and VASP's mean charges of an element differed by 0.01 e in the median, and by about 0.3 e at most, in perchlorates, where our DFT code's match a calculation with all the electrons."}, "notes": ["A Bader charge is not an oxidation state: in a salt it's usually smaller, and in an alloy it also counts how the atoms share the space.", "Our own script averages the atoms' charges, and gives any maximum of the density on a bond between two like atoms of a non-metal or metalloid to those atoms.", "The values leave out spin–orbit coupling.", "The remaining notes are on the crystal's structure and ground state.", "r²SCAN+rVV10 puts Cu's and Ag's filled d levels too high, so such a compound's gap is typically 0.6 to 1.1 eV too narrow, and can close."], "structure": {"origin_choice": 2, "cell": {"a": 6.062, "b": 13.375, "c": 22.89}, "sites": [["Tl", "16g", 0.125, 0.125, 0.4462], ["Ag", "8a", 0.125, 0.125, 0.125], ["Nb", "8b", 0.125, 0.125, 0.625], ["Se", "32h", 0.092, 0.2678, 0.9374]], "relaxed_in": "r²SCAN+rVV10", "starting_structure": "a calculated one, made by putting other elements into a structure from the Materials Project or the Crystallography Open Database and relaxing it with the learned potential PET-OMat"}, "values": {"mean_charges_e": {"Tl": 0.6, "Ag": 0.23, "Nb": 1.63, "Se": -0.77}, "mean_basin_volumes_Å3": {"Tl": 31.8, "Ag": 22.1, "Nb": 14.8, "Se": 32.9}}, "ground_state": {"method": "r²SCAN+rVV10", "program": "our DFT code", "energy_above_hull_meV_per_atom": 4, "magnetic_order": "none"}, "run_times": {"this_property": ["Our DFT code, r²SCAN+rVV10 single point with Bader charges (16 atoms, 96 k-points): 27 s on 16 vCPUs (Intel Xeon)."]}}